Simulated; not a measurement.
{"formula": "Au2In3", "space_group": "P6_3/mmc", "property": "electric field gradients and quadrupole couplings", "method": {"name": "r²SCAN", "program": "dft", "known_error": "These runs use's own PAW data, which differ from the ground state's."}, "notes": ["The gradients are for atoms at rest. Vzz is the tensor's principal value of largest size. A coupling is the size of eQVzz/h, for the isotope's tabulated quadrupole moment Q (Stone, IAEA, INDC(NDS)-0833, 2021). A site's number counts its element's sites in the structure's order.", "Spin–orbit coupling is left out, which can move the gradients at and beside Au and In. In our tests it moved some heavy elements' by next to nothing, and Bi's in Bi₂Se₃ by over half."], "caution": "Some of these results are doubtful; see the notes after them.", "structure": {"cell": {"a": 4.462, "c": 13.434}, "sites": [["Au", "4f", "1/3", "2/3", 0.1454], ["In", "2b", 0, 0, 0.25], ["In", "4f", "1/3", "2/3", 0.5688]], "relaxed_in": "r²SCAN", "starting_structure": "a calculated one from the Alexandria database"}, "values": {"sites": {"Au": {"Vzz_1e21_V_per_m2": -12.5, "asymmetry": 0.0, "Vzz_axis": "along c (along its bonds to Au and In)", "isotope": "197Au", "quadrupole_coupling_size_MHz": 166, "highest_NQR_line_MHz": 82.8}, "In1": {"Vzz_1e21_V_per_m2": 6.37, "asymmetry": 0.0, "isotope": "115In", "quadrupole_coupling_size_MHz": 119, "highest_NQR_line_MHz": 19.8}, "In2": {"Vzz_1e21_V_per_m2": -0.95, "asymmetry": 0.0, "isotope": "115In", "quadrupole_coupling_size_MHz": 17.8, "highest_NQR_line_MHz": 2.97}}}, "ground_state": {"method": "r²SCAN", "program": "dft", "energy_above_hull_meV_per_atom": 2, "magnetic_order": "none"}, "notes_on_the_results": {"notes": ["By Löwdin's projections in the DFT code, Au's d orbitals hold 9.61 electrons, and dxy + dx²−y² − (dxz + dyz)/2 − dz² is 0.00, with z along the axis of Vzz. These counts move charge from anions to cations, so they compare only between sites with like neighbours, and to about 0.03 electron. A positive imbalance makes Vzz more positive, but uneven p orbitals, which aren't counted, often outweigh it.", "The gradient at Au is less sure than the known error says. Those of linear gold(I) were 11 to 38% too small, and those of square-planar gold(III) up to 1.9 mm/s off, most of all where the measured one is near zero.", "At In1 and In2, a coarser mesh of k-points may change the gradient by up to a quarter, or by 0.04 × 10²¹ V/m² where it is small."]}, "run_times": {"this_property": ["r²SCAN single point with electric field gradients (10 atoms, 1,944 k-points): 93 s on 4 vCPUs (Intel Xeon).", "r²SCAN single point with electric field gradients on a coarser k-mesh as a check (10 atoms, 980 k-points): 25 s on 4 vCPUs (Intel Xeon).", "r²SCAN single point (10 atoms, 484 k-points): 24 s on 4 vCPUs (AMD EPYC).", "Together these used 9.5 vCPU-minutes."]}}